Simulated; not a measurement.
{"series": "CH3OH* + F* → CH3O* + HF* on Ir(111)", "what_changes": "the layer that covers the face", "about": "These values are gathered from the members' own records, and the series may have further members that aren't given here. A pair of members is compared in the methods that have both. The methods disagree on it if two put it in opposite orders, each by more than any stated margin, and it's otherwise too close to tell if one is within that margin. Signs are counted likewise. A percentage is null where the mean size is within the margin. Agreement between methods doesn't show that they're right.", "quantities": [{"quantity": "the top above the reactants, in eV", "methods_and_checks": ["Plane-wave PAW DFT. rev-vdW-DF2 made the structures and vibrations, from starts that learned potentials proposed, and r²SCAN+rVV10, optB88-vdW and RPBE are single points on those structures. optB88-vdW is close kin to rev-vdW-DF2, so their agreement shows little. RPBE has no dispersion, so it binds large fragments too weakly, to the slab and to each other. A star marks what is adsorbed. Energies are electronic, with no zero-point energy unless they say so. PET-MAD ran with D3 dispersion. A covered cell keeps its whole layer, and no barrier to getting through that is counted. Against 15 barriers of small molecules on Ru, Rh, Ir and NiAl, derived from measurements (three are those of functionals that match molecular beams, one of them RPBE), the mean absolute error was 0.41 eV (46% of the mean size) in rev-vdW-DF2, 0.50 (55%) in r²SCAN+rVV10, 0.35 (39%) in optB88-vdW and 0.16 (18%) in RPBE. On average rev-vdW-DF2 put the 7 from the gas 0.56 eV (77%) too low, the 5 splittings on the surface 0.29 eV (31%) too low and the 3 recombinations 0.28 eV (22%) too high. In rev-vdW-DF2, 29 differences between them of over 0.2 eV (0.87 on average) were 58% off, and 86% had the right sign. So rev-vdW-DF2 missed our pass mark (0.2 eV and 25%, with differences under 50% off and 85% right in sign). RPBE met it. Trends between faces are barely tested. No measured case had a halogen, a precursor or a large ligand, or was on Mo or a silicide. That check is of clean faces. Among spectators only two values were checked, water's binding among O on Ru and CO's barrier to burning among O on Rh (with 0.44 of a layer, against the measured 0.5), and the mean absolute error was 0.18 eV (20% of the mean size) in rev-vdW-DF2, 0.33 (37%) in r²SCAN+rVV10, 0.18 (21%) in optB88-vdW and 0.27 (30%) in RPBE. These are too few for a pass."], "members": [{"member": "none", "rev-vdW-DF2": 0.2, "r²SCAN+rVV10": 0.3, "optB88-vdW": 0.22, "RPBE": 0.18}, {"member": "F*, 12 in the cell, or 11.6 a nm²", "note": "On the lowest proposed path DFT couldn't converge this step's saddle, so the barrier is only an estimate, which may be too high or too low.", "rev-vdW-DF2": 0.49, "r²SCAN+rVV10": 0.48, "optB88-vdW": 0.52, "RPBE": 0.58}], "agreement": {"margin": 0.05, "all methods but RPBE": {"on_each_member's_sign": {"agree": 2, "disagree": 0}, "on_each_pair's_order": {"agree": 1, "disagree": 0}}, "all methods": {"on_each_member's_sign": {"agree": 2, "disagree": 0}, "on_each_pair's_order": {"agree": 1, "disagree": 0}}, "r²SCAN+rVV10 against rev-vdW-DF2": {"on_each_member's_sign": {"agree": 2, "disagree": 0}, "on_each_pair's_order": {"agree": 1, "disagree": 0}, "mean_difference": 0.045, "mean_absolute_difference_as_percent_of_the_mean_size": 15.9, "mean_absolute_difference_in_changes_between_members_as_percent_of_their_mean_size": 37.9}, "optB88-vdW against rev-vdW-DF2": {"on_each_member's_sign": {"agree": 2, "disagree": 0}, "on_each_pair's_order": {"agree": 1, "disagree": 0}, "mean_difference": 0.025, "mean_absolute_difference_as_percent_of_the_mean_size": 7.2, "mean_absolute_difference_in_changes_between_members_as_percent_of_their_mean_size": 3.4}, "RPBE against rev-vdW-DF2": {"on_each_member's_sign": {"agree": 2, "disagree": 0}, "on_each_pair's_order": {"agree": 1, "disagree": 0}, "mean_difference": 0.035, "mean_absolute_difference_as_percent_of_the_mean_size": 15.9, "mean_absolute_difference_in_changes_between_members_as_percent_of_their_mean_size": 37.9}}}]}